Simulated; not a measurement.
{"formula": "Sc3Co2Ga7", "space_group": "P2/m", "property": "electric field gradients and quadrupole couplings", "method": {"name": "r²SCAN", "program": "dft", "known_error": "In our tests on 74 crystals, none a known magnet or with a U, 83 quadrupole couplings lay typically 10% from the measured ones, but small ones can be far off, and in four salts with nearly degenerate d orbitals Fe's Mössbauer splittings were mostly 1.6 to 3 times too large."}, "notes": ["The gradients are for atoms at rest. Vzz is the tensor's principal value of largest size. A coupling is the size of eQVzz/h, for the isotope's tabulated quadrupole moment Q (Stone, IAEA, INDC(NDS)-0833, 2021). A site's number counts its element's sites in the structure's order.", "The gradients are those of the magnetic state, whose order, uneven filling of the orbitals or slight distortion can give a site a gradient or an asymmetry that the structure's symmetry forbids. Where it makes a site's atoms differ, the largest is given. An NQR line leaves out the hyperfine field of that order, which would split it.", "The remaining notes are on the crystal's structure and ground state.", "r²SCAN puts the magnetic metals Cr, Fe and Co too low in energy beside many of their compounds, so one that has been made can seem unstable, most of all where that element is among its competing phases."], "caution": "Some of these results are doubtful; see the notes after them.", "structure": {"cell": {"a": 3.994, "b": 3.971, "c": 12.709, "beta": 98.98}, "sites": [["Sc", "1a", 0, 0, 0], ["Sc", "2n", 0.3175, 0.5, 0.6388], ["Co", "2m", 0.1284, 0, 0.261], ["Ga", "1e", 0.5, 0.5, 0], ["Ga", "2m", 0.2219, 0, 0.443], ["Ga", "2m", 0.4174, 0, 0.8318], ["Ga", "2n", 0.0831, 0.5, 0.1676]], "relaxed_in": "r²SCAN", "starting_structure": "a calculated one from the Alexandria database"}, "values": {"sites": {"Sc1": {"Vzz_1e21_V_per_m2": -0.16, "asymmetry": 0.62, "isotope": "45Sc", "quadrupole_coupling_size_MHz": 0.845, "highest_NQR_line_MHz": 0.174}, "Sc2": {"Vzz_1e21_V_per_m2": 1.4, "asymmetry": 0.0, "isotope": "45Sc", "quadrupole_coupling_size_MHz": 7.47, "highest_NQR_line_MHz": 1.6}, "Co": {"Vzz_1e21_V_per_m2": -1.04, "asymmetry": 0.05, "isotope": "59Co", "quadrupole_coupling_size_MHz": 10.5, "highest_NQR_line_MHz": 2.25}, "Ga1": {"Vzz_1e21_V_per_m2": 7.44, "asymmetry": 0.03, "Vzz_axis": "at 90° to its shortest bond (to Sc)", "isotope": "69Ga", "quadrupole_coupling_size_MHz": 30.8, "highest_NQR_line_MHz": 15.4}, "Ga2": {"Vzz_1e21_V_per_m2": -6.59, "asymmetry": 0.76, "Vzz_axis": "towards a neighbouring Co", "isotope": "69Ga", "quadrupole_coupling_size_MHz": 27.3, "highest_NQR_line_MHz": 14.9}, "Ga3": {"Vzz_1e21_V_per_m2": 10.1, "asymmetry": 0.68, "Vzz_axis": "along b", "isotope": "69Ga", "quadrupole_coupling_size_MHz": 41.9, "highest_NQR_line_MHz": 22.5}, "Ga4": {"Vzz_1e21_V_per_m2": 10.5, "asymmetry": 0.78, "Vzz_axis": "along a", "isotope": "69Ga", "quadrupole_coupling_size_MHz": 43.6, "highest_NQR_line_MHz": 23.9}}}, "ground_state": {"method": "r²SCAN", "program": "dft", "energy_above_hull_meV_per_atom": 74, "magnetic_order": "antiferromagnetic"}, "notes_on_the_results": {"notes": ["By Löwdin's projections, Ga1's p orbital along the axis of Vzz holds 0.61 electrons, and the two across it 0.79 each on average; Ga3's p orbital along the axis of Vzz holds 0.64 electrons, and the two across it 0.84 each on average; Ga4's p orbital along the axis of Vzz holds 0.64 electrons, and the two across it 0.84 each on average. These counts move charge from anions to cations, so they compare only between sites with like neighbours, and to about 0.03 electron. In our tests such counts followed large changes of a gradient, but not always those of about 10%.", "At Sc1, Sc2 and Co, a coarser mesh of k-points may change the gradient by up to a quarter, or by 0.04 × 10²¹ V/m² where it is small.", "The remaining notes are on the crystal's structure and ground state.", "Only some starts reach its moments, and DFT often gives such a metal moments that the real one lacks, so this one's may not be real."]}, "run_times": {"this_property": ["r²SCAN single point with electric field gradients, 2 runs (24 atoms, spin-polarised): 96 s (243 k-points) and 8.8 min (480 k-points) on 16 vCPUs.", "r²SCAN single point (24 atoms, 243 k-points, spin-polarised): 4.5 min on 16 vCPUs (Intel Xeon).", "Together these used 4.0 vCPU-hours."]}}